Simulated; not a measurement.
{"formula": "PtGeSe", "space_group": "Pca2_1", "property": "spontaneous polarisation and its reversal", "method": {"name": "r²SCAN, with a search for a non-polar structure from which the Berry phase could be followed, at 0 K", "program": "The DFT code, with our own scripts for that search", "known_error": "The error of these figures isn't known, since our tests against measurement counted no such run."}, "notes": ["Of six far references that were found, DFT was given only the two that a learned potential, PET-OMat, chose after relaxing each itself. No value here is the potential's.", "References were sought only in the crystal's primitive cell. An antipolar order that needs a larger cell wasn't tried, and could lie far lower, even below the crystal.", "The search can miss a real ferroelectric, as in our tests it did NaNO₂, which reverses by turning its groups.", "Spin–orbit coupling, which the path leaves out, may narrow the gap along it, and if it closes the gap the polarisation doesn't hold."], "caution": "Some of these results are doubtful; see the notes after them.", "values": {"spontaneous_polarisation_μC_per_cm2": null, "switching_barrier_upper_bound_meV_per_atom": null, "polar_well_depth_upper_bound_meV_per_atom": null, "ideal_switching_field_upper_bound_MV_per_cm": null}, "structure": {"cell": {"a": 6.054, "b": 6.111, "c": 6.025}, "sites": [["Pt", "4a", -0.0095, 0.2605, 0], ["Ge", "4a", 0.1177, 0.6253, 0.1212], ["Se", "4a", 0.1166, 0.1368, 0.3886]], "relaxed_in": "r²SCAN", "starting_structure": "a measured one from the Crystallography Open Database"}, "ground_state": {"method": "r²SCAN", "program": "dft", "energy_above_hull_meV_per_atom": 0, "magnetic_order": "none"}, "notes_on_the_results": {"notes": ["This run failed a check, so its figures are only in these notes, as calculated, and aren't given as values. The non-polar structure that was found is so distant that, without a firm path to it, it says little of the polar well.", "No firm polarisation or barrier is given. The reference is a non-polar structure halfway to the reversed crystal, but it has no gap, or one under 0.15 eV, in r²SCAN (whose gaps are usually too narrow). Followed across the little gap that is left, its path gives a polarisation of 139 μC/cm² along +c and a barrier of 352 meV per atom, which are too unsure to be given as values. Each atom is taken straight to a nearby place of its kind in the reversed copy, so routes on which a group turns far, and most on which layers slide, aren't tried.", "Relaxed with its symmetry held, the reference has space group Pbcm, and came out 352 meV per atom above the crystal.", "With its own axes and origin, it has a = 6.216 Å, b = 6.208 Å and c = 6.848 Å, with Pt at 4d (0.2409, 0.0339, 0.25), Ge at 4d (0.1102, 0.3902, 0.25) and Se at 4d (0.3797, 0.6564, 0.25).", "Another reference, in space group Pbcm, lies 500 meV per atom above the crystal. It gives no polarisation, since it has no gap, or one under 0.15 eV, in r²SCAN (whose gaps are usually too narrow).", "The reference lies so high that it says little of how firmly the crystal is polar, and no depth is given for the polar well.", "The search found only far references, which take a large shear, or a shift of over 1.2 Å for some atom or 0.56 Å as a root mean square. A real crystal may well not switch by so long a route.", "A path with a barrier of over 300 meV per atom doesn't show that a field could reverse the crystal.", "The remaining notes are on the crystal's structure and ground state.", "At its size, the gap in r²SCAN is typically 20 to 40% too narrow, by our tests, and can be under half the real one."]}, "run_times": {"this_property": ["The learned potential PET-OMat, screening of polarisation-switching paths (12 atoms, 6 paths): 27 s on 4 vCPUs (AMD EPYC).", "r²SCAN relaxation, 6 runs (12 atoms): from 9 s (96 k-points, 2 steps) to 21 s (420 k-points, 4 steps) on 16 vCPUs (AMD EPYC), summing to 96 s.", "r²SCAN single point (12 atoms, 420 k-points): 8 s on 16 vCPUs (AMD EPYC).", "r²SCAN single point with band energies (12 atoms, 96 k-points, bands at 92 k-points): 13 s on 16 vCPUs (AMD EPYC).", "r²SCAN single point with band energies, 4 runs (12 atoms, 96 k-points): from 22 s (bands at 10 k-points) to 30 s (bands at 35 k-points) on 4 vCPUs (AMD EPYC), summing to 1.8 min.", "r²SCAN single point with Berry-phase polarisation, 11 runs (12 atoms, 5×5×5 k-mesh): 20 to 38 s each on 4 vCPUs, summing to 5.3 min.", "Together these used 62 vCPU-minutes."]}}